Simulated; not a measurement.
{"formula": "AgCd3Cl8", "space_group": "C2/m", "property": "relaxed structure and formation energy", "method": {"name": "r²SCAN+rVV10", "program": "dft", "known_error": "On layered crystals in our tests, it missed measured formation enthalpies by 0.08 eV per atom and volumes by 1.9% on average. Its competing phases and elements may have used any of our builds. Put on one zero, their energies agreed within 0.13 meV per atom in nine of ten, but about one magnetic run in fifty ended in another state."}, "notes": ["The hull is built from a list of measured and predicted phases of these elements, in the same method. Most of those were relaxed by a learned potential and then loosely by DFT, which in a few left the potential's cell as it was.", "In our tests the cohesive energies of 22 transition metals missed by 0.4 eV per atom on average, and a compound carries its elements' errors in proportion.", "A label such as Cd1 counts that element's sites, in the structure's order.", "The formation energy is relative to fcc Ag, hcp Cd and Cl₂ molecules.", "Our list of phases has no other structure of this formula, so none was compared.", "Its gap is called direct or indirect in the zone of the magnetic cell, which is twice as large as the crystal's primitive cell and folds its bands.", "Without a U, the gap in r²SCAN+rVV10 of a compound with moments on an open d shell can be several times too narrow.", "r²SCAN+rVV10 can choose the wrong magnetic order, or give one to a crystal that really has none."], "values": {"formation_energy_eV_per_atom": -1.198, "energy_above_hull_meV_per_atom": 18, "cohesive_energy_eV_per_atom": 2.67, "band_gap_eV": 0.19, "gap_is_direct": true, "least_direct_gap_eV": 0.19, "density_g_per_cm3": 4.15, "volume_Å3_per_atom": 24.31, "magnetic_order": "antiferromagnetic", "kind_of_order_is_decided_in_this_method": true, "net_moment_μB_per_formula_unit": 0.0, "dimensions_of_bonding": 2, "is_polar": false, "nearest_neighbours_Å": {"Ag–Cl": 2.44, "Cd–Cl": 2.59}, "neighbours": {"Ag": "6 Cl (2 at 2.44 and 4 at 2.70 Å) [AgCl₆ octahedron, uneven bonds, angles 85 to 95°]", "Cd1": "6 Cl (4 at 2.63 and 2 at 2.64 Å) [CdCl₆ octahedron, angles 87 to 93°]", "Cd2": "6 Cl (2 at 2.59, 2 at 2.63 and 2 at 2.70 Å) [CdCl₆ octahedron, angles 85 to 95°]", "Cl1": "1 Ag at 2.44 Å and 2 Cd at 2.70 Å", "Cl2": "3 Cd (2 at 2.63 and 1 at 2.64 Å)", "Cl3": "2 Cd at 2.59 and 2.63 Å and 1 Ag at 2.70 Å"}, "shortest_distances_of_other_pairs_Å": {"Ag–Cd": 3.8, "Cd–Cd": 3.8}, "lowest_mixture_of_other_formulas": [{"formula": "CdCl2", "space_group": "R-3m", "share_of_atoms": 0.75, "formation_energy_eV_per_atom": -1.429, "structure_is_from": "the Materials Project"}, {"formula": "Ag3Cl5", "space_group": "C2/m", "share_of_atoms": 0.222, "formation_energy_eV_per_atom": -0.621, "structure_is_by_analogy": true}, {"formula": "Cl2", "space_group": "Cmce", "share_of_atoms": 0.028, "formation_energy_eV_per_atom": -0.207, "structure_is_from": "the Materials Project"}], "energy_above_that_mixture_meV_per_atom": 18}, "structure": {"cell": {"a": 12.183, "b": 7.75, "c": 7.354, "beta": 122.83}, "sites": [["Ag", "2a", 0, 0, 0], ["Cd", "2b", 0, 0.5, 0], ["Cd", "4f", 0.25, 0.25, 0.5], ["Cl", "4i", 0.2384, 0, 0.2337], ["Cl", "4i", 0.2435, 0, 0.7356], ["Cl", "8j", -0.0019, 0.2567, 0.2473]], "relaxed_in": "r²SCAN+rVV10", "before_relaxation": {"source": "a calculated one from the Alexandria database", "space_group": "C2/m", "cell": {"a": 13.104, "b": 7.906, "c": 7.844, "beta": 125.79}, "sites": [["Ag", "2a", 0, 0, 0], ["Cd", "2b", 0, 0.5, 0], ["Cd", "4f", 0.25, 0.25, 0.5], ["Cl", "4i", 0.2339, 0, 0.2433], ["Cl", "4i", 0.2489, 0, 0.7282], ["Cl", "8j", 0.0042, 0.2567, 0.2396]]}}, "notes_on_the_results": {"notes": ["DFT reaches this structure both by itself and after a learned potential has taken the relaxation's first steps. No distortion of lower symmetry was looked for, except any that an order of spins or orbitals brings, so the crystal may be unstable against one.", "Through its 6 Cl, Ag shares edges with 6 Cd. Through its 6 Cl, each Cd shares edges with 2 Ag and 4 Cd.", "The strongest bonds, judged by their lengths, form layers, and the shortest contact between those is Cl–Cl at 3.61 Å."]}, "run_times": {"relaxation_and_ground_state": ["The learned potential PET-MAD, first guess at the structure, which DFT may not use (12 atoms): 16 s on 4 vCPUs (Intel Xeon).", "r²SCAN+rVV10 single point, 3 runs (12 atoms): from 14 s to 18 s (both of those: 3×3×3 k-mesh, spin-polarised) on 4 vCPUs, summing to 47 s.", "r²SCAN+rVV10 single point, 13 runs (spin-polarised, light settings): from 6 s (12 atoms, 60 k-points) to 18 s (24 atoms, 30 k-points) on 16 vCPUs, summing to 2.2 min.", "r²SCAN+rVV10 relaxation, 6 runs (spin-polarised): from 10 s (12 atoms, 48 k-points, 2 steps) to 69 s (12 atoms, 5×5×5 k-mesh, 8 steps) on 16 vCPUs, summing to 3.2 min.", "r²SCAN+rVV10 single point with band energies, 2 runs (24 atoms, 168 k-points, spin-polarised): 28 s (bands at 10 k-points) and 58 s (bands at 96 k-points) on 16 vCPUs (AMD EPYC).", "Together these used 1.9 vCPU-hours."]}}